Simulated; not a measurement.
{"material": "amorphous Ge₁₆Sb₁₆Se₆₈", "family": "infrared chalcogenide glasses", "design": {"base": "Se", "second": "Sb", "second_percent": 16, "third": "Ge", "third_percent": 16, "fourth": null, "fourth_percent": 0}, "nominal_atomic_percent": {"Ge": 16.0, "Sb": 16.0, "Se": 68.0}, "method": "One cell of this glass, which learned potentials quenched from the melt and DFT then relaxed. One cell's values scatter about the glass's. The melts were cooled under a load, which was chosen to bring six trial glasses near their measured densities. So fast a quench leaves more disorder than a real glass has, and the composition may really crystallise or unmix. VASP then calculated the cells in r²SCAN+rVV10 at one k-point, without spin. A cell counts as relaxed if no force is over 0.15 eV/Å. A learned potential proposes how the ions follow a strain or a field, and directions in which it slides are pinned. That can leave one cell's modulus a fifth too high. The moduli are Voigt's averages, an upper bound. Neighbours are counted within 0.4 Å of the sum of their covalent radii but not across four-membered rings, and their means are over the atoms. The mean bond length averages each kind of bond's median. The formation energy is from the elements' crystals and molecules, whose runs had their own cutoff and k-meshes, with no correction. The electrons' responses are plain r²SCAN's. The spectrum is of independent electrons on a finer mesh, with the empty bands raised by HSE06's shift. Tauc's line is fitted where α is 100,000 to 400,000 per cm. The index is at 1550 nm, from that spectrum alone. The index leaves out the defects' absorption, below the Tauc gap or under 0.25 eV in r²SCAN. A nearly gapless cell's index can be a fifth from the others'.", "check_against_measurements": {"summary": "Against measurements on chalcogenide films and glasses, this method's mean error, and its root-mean-square error in a change, were: density 3% low and 4% (32 cases, and 1 with no value); Young's modulus 14% low and 20% (32 cases); index 7% high and 11% (18 cases); dielectric constant κ 4% high and 24% (8 cases, and 2 with no value); Tauc gap 22% low and 29% (27 cases). Over amorphous materials of all sorts, they were 1% high and 2% for 50 bond lengths, and 1% high and 13% for 53 coordination numbers. Between like materials the Tauc gap did no better than predicting no change. There were too few cases to judge dielectric constant κ. No formation energy or thermal conductivity was compared.", "properties": {"density": {"bar": "met", "least_change_taken_as_resolved": "10%"}, "Young's modulus": {"bar": "missed, with an error in a change of 20%, against a bar of 13% and 44% for predicting no change", "least_change_taken_as_resolved": "22%"}, "refractive index": {"bar": "missed, with an error in a change of 11%, against a bar of 3.5% and 22% for predicting no change", "least_change_taken_as_resolved": "13%"}, "mean bond length": {"bar": "missed, with an error in a change of 2.7% among films, against a bar of 2% and 22% for predicting no change", "least_change_taken_as_resolved": "4%"}, "mean coordination number": {"bar": "missed, with an error in a change of 13% (15% among films), against a bar of 10% and 69% for predicting no change", "least_change_taken_as_resolved": "17%"}}, "failed": {"Tauc gap, between like materials": "an error in a change of 29%, against a bar of 9% and 24% for predicting no change"}}, "atoms_in_the_cell": {"Ge": 16, "Sb": 16, "Se": 68}, "density_g_per_cm3": 4.566, "youngs_modulus_gpa": 14.42, "mean_coordination": 2.52, "mean_bond_length_angstrom": 2.475, "formation_energy_ev_per_atom": -0.172, "static_dielectric_constant": 12.221, "refractive_index": 2.742, "tauc_gap_ev": 1.472, "bulk_modulus_gpa": 11.929, "shear_modulus_gpa": 5.553, "electronic_dielectric_constant": 7.28, "hse06_gap_between_levels_at_gamma_ev": 1.878, "failures": [], "structure_from_the_learned_potential": {"cubic_cell_side_angstrom": 14.489, "positions_angstrom": {"Ge": [[3.176, 11.654, 2.87], [0.496, 7.668, 7.091], [11.153, 1.239, 5.538], [7.989, 3.808, 2.77], [5.663, 4.06, 5.622], [9.963, 1.027, 1.969], [8.731, 10.295, 10.979], [10.68, 12.203, 6.712], [14.29, 2.996, 4.787], [5.144, 4.489, 2.103], [13.825, 7.153, 0.254], [10.607, 10.559, 4.073], [11.772, 0.933, 13.393], [1.451, 11.186, 11.432], [11.021, 3.755, 12.306], [6.703, 3.536, 9.961]], "Sb": [[7.386, 12.164, 2.561], [1.397, 11.233, 7.459], [0.791, 7.814, 10.538], [4.819, 11.916, 6.928], [4.232, 1.029, 10.417], [0.631, 8.689, 3.431], [10.805, 7.644, 1.929], [5.213, 11.031, 10.552], [0.768, 12.388, 14.487], [14.186, 14.456, 9.366], [7.427, 1.092, 7.102], [9.962, 12.3, 13.292], [7.079, 9.129, 0.817], [0.305, 3.869, 9.646], [9.099, 6.166, 11.18], [5.503, 6.389, 13.615]], "Se": [[4.013, 4.917, 4.156], [8.842, 11.183, 5.57], [3.084, 9.488, 3.945], [9.465, 0.288, 4.182], [4.584, 2.153, 12.767], [11.401, 8.339, 4.363], [13.093, 2.193, 8.545], [7.631, 5.018, 8.304], [3.236, 9.647, 11.574], [1.121, 12.695, 3.585], [0.347, 13.622, 6.974], [5.63, 5.745, 7.342], [1.922, 13.346, 12.085], [2.166, 5.82, 11.636], [8.003, 4.039, 5.132], [8.465, 12.645, 11.15], [12.204, 13.422, 12.245], [13.188, 0.935, 4.4], [11.212, 10.783, 8.582], [0.866, 6.395, 5.125], [6.262, 2.388, 2.014], [7.448, 4.293, 12.055], [5.059, 1.843, 6.298], [14.234, 11.218, 2.391], [10.725, 4.46, 10.049], [14.452, 10.347, 13.06], [6.683, 9.685, 3.302], [3.735, 4.809, 0.248], [10.531, 9.86, 12.412], [5.631, 9.849, 8.283], [1.995, 0.958, 0.65], [12.635, 5.743, 1.782], [4.394, 6.511, 11.223], [12.243, 12.081, 4.947], [9.195, 9.619, 8.745], [12.481, 9.126, 0.62], [14.007, 9.668, 6.26], [6.789, 11.593, 0.079], [7.099, 5.885, 2.009], [9.654, 1.9, 12.879], [13.694, 6.326, 12.544], [13.137, 2.846, 12.844], [9.98, 10.971, 1.877], [7.383, 1.296, 9.758], [1.831, 4.342, 7.526], [12.889, 4.747, 5.545], [8.265, 0.048, 0.77], [4.855, 13.144, 3.502], [2.439, 8.06, 8.346], [10.154, 3.411, 2.01], [4.16, 0.519, 14.396], [14.46, 10.889, 9.594], [3.164, 11.541, 0.501], [1.48, 7.556, 1.162], [0.737, 3.693, 2.677], [1.544, 1.588, 10.455], [10.854, 3.52, 6.106], [1.598, 2.4, 6.285], [2.465, 2.111, 2.691], [10.305, 5.734, 13.442], [4.378, 3.5, 9.65], [10.771, 14.448, 7.563], [3.45, 12.784, 8.955], [7.069, 13.062, 7.637], [6.825, 9.076, 11.644], [4.618, 8.4, 0.456], [12.127, 0.415, 1.211], [13.569, 6.663, 8.773]]}}, "structure_relaxed_by_dft": {"cubic_cell_side_angstrom": 14.555, "positions_angstrom": {"Ge": [[3.596, 11.818, 2.731], [0.378, 7.723, 6.826], [11.076, 1.041, 5.52], [7.906, 3.869, 2.807], [5.808, 4.514, 5.775], [9.771, 0.988, 1.967], [8.857, 10.236, 10.82], [10.681, 12.142, 6.626], [14.256, 2.746, 4.809], [5.033, 4.563, 2.357], [13.927, 6.992, 0.678], [10.464, 10.443, 4.113], [11.754, 0.796, 13.458], [1.604, 11.095, 11.562], [11.198, 3.714, 12.432], [6.809, 4.021, 10.141]], "Sb": [[7.441, 12.579, 2.208], [1.589, 11.311, 7.457], [0.761, 8.045, 10.062], [4.722, 12.716, 6.963], [4.347, 1.583, 10.225], [1.36, 8.706, 3.589], [10.846, 7.602, 2.075], [5.368, 11.3, 10.339], [0.842, 12.289, 0.037], [14.518, 14.403, 9.496], [7.52, 1.563, 7.275], [10.021, 12.288, 13.182], [7.049, 9.11, 0.625], [0.158, 3.733, 9.54], [9.502, 6.347, 11.343], [4.955, 6.173, 13.753]], "Se": [[4.026, 5.256, 4.404], [8.753, 11.187, 5.612], [4.424, 9.761, 3.754], [9.251, 0.264, 4.18], [4.501, 2.427, 12.733], [11.35, 8.278, 4.524], [13.133, 1.886, 8.635], [7.876, 5.345, 8.433], [3.501, 9.729, 11.29], [1.468, 12.29, 3.773], [0.286, 13.51, 7.043], [5.942, 6.231, 7.446], [1.875, 13.294, 12.221], [1.4, 4.971, 12.674], [8.101, 4.398, 5.113], [8.734, 12.606, 10.915], [12.309, 13.385, 12.274], [13.113, 0.702, 4.392], [11.445, 10.672, 8.374], [0.477, 6.521, 4.814], [6.078, 2.426, 2.448], [7.691, 4.676, 12.218], [5.16, 2.332, 6.566], [0.023, 10.846, 2.521], [11.014, 4.537, 10.193], [0.251, 10.111, 13.207], [6.734, 9.788, 3.201], [3.448, 4.609, 0.656], [10.469, 9.793, 12.506], [5.562, 10.439, 7.888], [2.037, 0.867, 0.592], [12.69, 5.592, 2.086], [2.914, 6.685, 12.129], [12.113, 12.072, 4.736], [9.53, 9.38, 8.711], [12.611, 8.981, 0.741], [14.316, 9.865, 6.081], [6.793, 11.596, 14.425], [6.996, 5.857, 1.81], [9.726, 1.895, 12.834], [13.95, 6.161, 12.921], [13.227, 2.646, 13.05], [9.8, 10.491, 1.882], [7.347, 1.71, 9.94], [1.67, 4.235, 7.418], [12.728, 4.452, 5.492], [7.995, 0.195, 0.65], [5.092, 13.57, 3.185], [2.412, 7.784, 8.103], [10.041, 3.354, 1.968], [4.218, 0.699, 14.318], [0.142, 10.742, 9.624], [3.299, 11.595, 0.409], [1.584, 7.422, 1.33], [0.729, 3.519, 2.769], [1.575, 1.736, 10.558], [10.931, 3.227, 6.444], [1.536, 2.215, 6.281], [2.373, 1.797, 2.778], [10.684, 5.754, 13.597], [4.472, 4.185, 9.941], [10.7, 14.35, 7.545], [3.383, 13.12, 9.176], [7.091, 13.58, 7.584], [6.837, 9.103, 11.21], [4.58, 8.416, 0.416], [11.837, 0.097, 1.189], [13.437, 7.022, 8.545]]}}, "run_times": ["melt and quench on a learned NEP in LAMMPS, and an anneal on PET-MAD-S 1.6, 6 runs (100 atoms): 683 to 1,050 s each on 4 vCPUs (AMD EPYC, Intel Xeon).", "r²SCAN+rVV10 relaxation in VASP, 6 runs (100 atoms): 631 to 5,001 s each on 16 vCPUs (AMD EPYC, Intel Xeon).", "r²SCAN response to a field in VASP, with no result: 101 s on 16 vCPUs (AMD EPYC).", "r²SCAN+rVV10 elastic constants in VASP, 6 runs (100 atoms): 902 to 1,855 s each on 16 vCPUs (AMD EPYC, Intel Xeon).", "HSE06 levels in VASP, 4 runs (100 atoms): 187 to 274 s each on 16 vCPUs (AMD EPYC).", "r²SCAN optical spectrum in VASP, 4 runs (100 atoms): 440 to 1,017 s each on 16 vCPUs (AMD EPYC, Intel Xeon).", "r²SCAN response to a field in VASP, 3 runs (100 atoms): 1,419 to 2,109 s each on 16 vCPUs (AMD EPYC).", "r²SCAN+rVV10 force constants in VASP, 3 runs (100 atoms): 590 to 809 s each on 16 vCPUs (AMD EPYC)."]}